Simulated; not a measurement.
{"formula": "CaLa2Rh", "space_group": "R-3m", "property": "electric field gradients and quadrupole couplings", "method": {"name": "r²SCAN", "program": "dft", "known_error": "In our tests on 74 crystals, none a known magnet or with a U, 83 quadrupole couplings lay typically 10% from the measured ones, but small ones can be far off, and in four salts with nearly degenerate d orbitals Fe's Mössbauer splittings were mostly 1.6 to 3 times too large."}, "notes": ["The gradients are for atoms at rest. Vzz is the tensor's principal value of largest size. A coupling is the size of eQVzz/h, for the isotope's tabulated quadrupole moment Q (Stone, IAEA, INDC(NDS)-0833, 2021).", "The gradients are those of the magnetic state, whose order, uneven filling of the orbitals or slight distortion can give a site a gradient or an asymmetry that the structure's symmetry forbids. Where it makes a site's atoms differ, the largest is given. An NQR line leaves out the hyperfine field of that order, which would split it."], "caution": "Some of these results are doubtful; see the notes after them.", "structure": {"cell": {"a": 4.124, "c": 30.02}, "sites": [["Ca", "3a", 0, 0, 0], ["La", "6c", 0, 0, 0.2192], ["Rh", "3b", 0, 0, 0.5]], "relaxed_in": "r²SCAN", "starting_structure": "a calculated one from the Alexandria database"}, "values": {"sites": {"Ca": {"Vzz_1e21_V_per_m2": 0.34, "asymmetry": 0.0, "isotope": "43Ca", "quadrupole_coupling_size_MHz": 0.339, "highest_NQR_line_MHz": 0.073}, "La": {"Vzz_1e21_V_per_m2": -0.39, "asymmetry": 0.0, "Vzz_axis": "along c", "isotope": "139La", "quadrupole_coupling_size_MHz": 1.94, "highest_NQR_line_MHz": 0.416}, "Rh": {"Vzz_1e21_V_per_m2": -1.49, "asymmetry": 0.0}}}, "ground_state": {"method": "r²SCAN", "program": "dft", "energy_above_hull_meV_per_atom": 39, "magnetic_order": "ferromagnetic", "kind_of_order_is_decided_in_this_method": false}, "notes_on_the_results": {"notes": ["At Ca and Rh, a coarser mesh of k-points may change the gradient by up to a quarter, or by 0.04 × 10²¹ V/m² where it is small.", "The remaining notes are on the crystal's structure and ground state.", "The magnetic order is undecided, since a rougher run with opposed spins, which are slight within the atomic spheres, ended near or below parallel spins and wasn't followed up. DFT often gives a metal weak moments that the real one lacks, so this one's may not be real."]}, "run_times": {"this_property": ["r²SCAN single point with electric field gradients, 2 runs (4 atoms, spin-polarised): 65 s (3,267 k-points) and 1.8 min (7,744 k-points) on 16 vCPUs (Intel Xeon)."]}}